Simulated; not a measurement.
{"formula": "Li2O", "space_group": "Fm-3m", "property": "relaxed structure and ground state", "method": {"name": "vdW-DF3-opt2", "program": "VASP 6.6.1", "in_general": "The crystal is relaxed with density functional theory in VASP, a plane-wave PAW code, using vdW-DF3-opt2, a nonlocal van der Waals functional, with spin. DFT starts from a learned potential's guess (PET-MAD or PET-OMat) where that lies near the starting structure, and from the starting structure too where the guess goes far. A few collinear magnetic orders are tried wherever a moment survives, and the relaxation keeps the starting symmetry unless such an order lowers it. All this is at 0 K, for perfectly ordered crystals, without zero-point energy, spin–orbit coupling or a Hubbard U. VASP gives the energies, forces and stresses, and our own optimiser moves the atoms and the cell, with the stress corrected for the finite cutoff."}, "values": {"volume_Å3_per_atom": 8.05, "density_g_per_cm3": 2.05, "formation_energy_eV_per_atom": -1.998, "band_gap_eV": 5.04, "least_direct_gap_eV": 5.47, "magnetic_order": "none"}, "structure": {"cell": {"a": 4.589}, "sites": [["Li", "8c", 0.25, 0.25, 0.25], ["O", "4a", 0, 0, 0]], "relaxed_in": "vdW-DF3-opt2", "starting_structure": "a measured one from the Crystallography Open Database", "before_relaxation": {"space_group": "Fm-3m", "cell": {"a": 4.614}, "sites": [["Li", "8c", 0.25, 0.25, 0.25], ["O", "4a", 0, 0, 0]]}}, "measured": ["Measured at an unlisted temperature: a = 4.614 Å (David et al., Journal of the American Chemical Society, 2007; COD 4121514). The relaxed volume is 1.6% smaller."], "notes_on_the_results": {"notes": ["Relaxed Li₂O: space group Fm-3m, 3 atoms in the primitive cell, 8.05 Å³ per atom, 2.05 g/cm³", "Neighbours: Li has 4 O at 1.99 Å [LiO₄ tetrahedron]. O has 8 Li at 1.99 Å [OLi₈ cube]. The shortest Li–Li distance is 2.29 Å.", "Formation energy: −1.998 eV per atom, from bcc Li (space group Im-3m) and O₂ molecules.", "Magnetism: no moments survive from a start with parallel spins.", "Band gap (vdW-DF3-opt2): 5.04 eV, indirect, from Γ to X. The least direct gap is 5.47 eV, at Γ."]}, "run_times": {"this_calculation": ["VASP, vdW-DF3-opt2 single point, 2 runs (3 atoms): 7 s (6×6×6 k-mesh, spin-polarised, light settings) and 9 s (9×9×9 k-mesh) on 16 vCPUs.", "The learned potential PET-OMat, finite-difference Hessian to precondition DFT's relaxation (3 atoms): 10 s on 4 vCPUs (AMD EPYC).", "VASP, vdW-DF3-opt2 relaxation (3 atoms, 6×6×6 k-mesh, 3 steps): 15 s on 16 vCPUs (AMD EPYC).", "VASP, vdW-DF3-opt2 single point with band energies (3 atoms, 7×7×7 k-mesh, bands at 121 k-points): 16 s on 16 vCPUs (Intel Xeon).", "Together these used 13 vCPU-minutes."]}}